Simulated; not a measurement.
{"formula": "Rb4Ac3InO8", "space_group": "R-3m", "property": "effective masses", "method": {"name": "r²SCAN without spin–orbit coupling or phonons, as the bare bands' conductivity masses, averaged over each edge's carriers at 300 K", "program": "The DFT code and BoltzTraP2 26.3.1", "known_error": "In our tests against HSE06 with spin–orbit coupling, r²SCAN's mean masses were 8% off for the electrons of 12 semiconductors and 13% off for the holes of nine, which were mostly too light."}, "notes": ["A carrier's mass is the harmonic mean over directions.", "The distance to the next band is the least at one k-point, among the states within 0.1 eV of the edge.", "Spin–orbit coupling on its heavy atoms can change the masses markedly.", "The calculated cell is nearly 4 copies of a smaller one. That folds the bands, so the next band can be the same one, brought from another wavevector.", "The remaining notes are on the crystal's structure and ground state.", "The gap of an oxide of Zn, Cd, In or tetravalent Sn in r²SCAN is often half the real one.", "With spin–orbit coupling a gap in r²SCAN is usually too narrow, so it needn't be nearer the real one than the gap without."], "values": {"electron_mass_mₑ": 0.35, "electron_masses_by_direction_mₑ": {"in the ab plane": 0.32, "along c": 0.42}, "electron_density_of_states_mass_mₑ": 0.34, "effective_density_of_conduction_states_at_300_K_per_cm3": 5e+18, "distance_to_the_next_conduction_band_eV": 1.45, "hole_mass_mₑ": 1.6, "hole_masses_by_direction_mₑ": {"in the ab plane": 1.3, "along c": 2.9}, "hole_density_of_states_mass_mₑ": 2.6, "effective_density_of_valence_states_at_300_K_per_cm3": 1e+20, "distance_to_the_next_valence_band_eV": 0.0}, "structure": {"cell": {"a": 7.484, "c": 19.715}, "sites": [["Rb", "3a", 0, 0, 0], ["Rb", "9e", 0.5, 0, 0], ["In", "3b", 0, 0, 0.5], ["Ac", "9d", 0.5, 0, 0.5], ["O", "6c", 0, 0, 0.2297], ["O", "18h", 0.1551, 0.8449, 0.5614]], "relaxed_in": "r²SCAN", "starting_structure": "a calculated one from the Alexandria database"}, "ground_state": {"method": "r²SCAN", "program": "dft", "energy_above_hull_meV_per_atom": 79, "magnetic_order": "none"}, "notes_on_the_results": {"notes": ["Two bands meet at the valence top, to within 5 meV."]}, "run_times": {"this_property": ["r²SCAN single point with band energies, 2 runs (16 atoms, 3×3×3 k-mesh): 23 s (bands at 12 k-points) and 34 s (bands at 28 k-points) on 4 vCPUs (Intel Xeon).", "r²SCAN single point with band energies, 4 runs (16 atoms, 3×3×3 k-mesh): from 9 s (bands at 59 k-points) to 71 s (bands at 320 k-points) on 16 vCPUs, summing to 2.0 min.", "BoltzTraP2, band interpolation and Boltzmann transport (16 atoms, 7 bands, 227 irreducible k-points): 15 s on 4 vCPUs (AMD EPYC).", "Together these used 37 vCPU-minutes."]}}